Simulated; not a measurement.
{"formula": "Sc2Ir5GaB2", "space_group": "P4/mbm", "property": "optical response and colour of a metal", "method": {"name": "r²SCAN", "program": "dft", "known_error": "In our tests on 21 metals, its reflectance near 633 nm missed the measured one by 4 percentage points in the median, but by 19 to 28 in copper, TiN and AuAl₂, and in an earlier test by 38 in VN."}, "notes": ["The spectrum is that of independent particles, without local fields or spin–orbit coupling. The free electrons' damping isn't calculated, but taken as 0.1 eV. The transitions between bands are smeared by 0.1 eV, and their lifetimes, which would smooth peaks and dips, are left out.", "A reflectance is a flat surface's at normal incidence, and the colour is that of its mirror reflection in daylight. They and ε are means over polarisations. The film is free-standing and has that mean ε, and the sunlight is AM1.5G. The sphere is far smaller than the wavelength, and a value for a range is a mean over photon energy.", "The lowest plasmon is taken as the first energy at which ε₁ rises through zero with an ε₂ under 2, or under 5 if that zero is sharp. The strongest peak of energy loss can lie far higher. Over 8 eV ε₁ often grazes zero, so the plasmon can be many eV wide, and another zero could have counted. Its energy hasn't been tested against measurement."], "caution": "Some of these results are doubtful; see the notes after them.", "values": {"unscreened_plasma_energy_of_free_electrons_eV": 1.84, "least_unscreened_plasma_energy_over_polarisations_eV": 0.78, "polarisation_of_plasmon_and_onset": "along c", "lowest_plasmon_eV": 22.57, "interband_onset_eV": null, "reflectance_percent": {"450 nm": 48, "550 nm": 49, "633 nm": 49, "650 nm": 49}, "permittivity_at_633_nm": {"ε1": 12, "ε2": 20}, "interband_ε2": {"0.5 eV": 24, "0.75 eV": 17, "1 eV": 16, "1.25 eV": 20, "1.5 eV": 19, "2 eV": 19, "3 eV": 15, "5 eV": 13}, "colour_CIELAB": {"L*": 76, "a*": -2, "b*": 1, "C*": 2}, "sunlight_absorbed_by_an_opaque_piece_percent": 50, "daylight_through_a_10_nm_film_percent": 21, "width_of_hyperbolic_range_eV": 0.54, "absorption_of_a_small_sphere_in_water_um2_per_um3": {"400 to 700 nm": 9.8, "700 to 1350 nm": 4.0}, "mean_interband_ε2_from_800_to_2500_nm": 19}, "structure": {"cell": {"a": 9.366, "c": 3.038}, "sites": [["Sc", "4g", 0.176, 0.676, 0], ["Ir", "2c", 0, 0.5, 0.5], ["Ir", "8j", 0.0702, 0.2163, 0.5], ["Ga", "2a", 0, 0, 0], ["B", "4g", 0.3756, 0.8756, 0]], "relaxed_in": "r²SCAN", "starting_structure": "a calculated one from the Materials Project"}, "ground_state": {"method": "r²SCAN", "program": "dft", "energy_above_hull_meV_per_atom": 0, "magnetic_order": "none"}, "notes_on_the_results": {"notes": ["The free electrons' plasma energy is 1.84 eV (0.8 across c and 3.0 along c). The plasmon is given for light polarised along c, where the crystal conducts best. That polarisation's ε₁ first rises through zero at 1.03 eV, but with an ε₂ of 9.7 that is too damped to count as a plasmon. The lowest zero that is sharp, or has little loss, is the plasmon at 22.57 eV.", "Up to 8 eV, the mean ε₂ of the transitions between bands has a local peak of 22 at 2.4 eV. For light polarised along c, the ε₂ of the transitions between bands is already over 1 at 0.3 eV, the lowest energy that is looked at, so no onset is given. A clear window, in which it stays under 1 just above the plasmon, is looked for only where the plasmon lies under 5 eV.", "At 633 nm, by axis, ε is 11 + 25i across c and 15 + 9.7i along c. Depending on the polarisation, it reflects 53% across c and 40% along c, a contrast of 13 points.", "The absorption of a small sphere of it in water has no strong, clear peak between 0.5 and 5 eV, but rises to 39 μm² per μm³ by 5 eV. The sphere's plasmon needs ε₁ near −3.5 and a small ε₂.", "From 0.3 eV, the lowest energy that is looked at, to 0.84 eV the crystal is hyperbolic: ε₁ is negative for one polarisation and positive for another, and in both larger in size than ε₂. The loss matters least at 0.39 eV, where ε is 36 + 21i across c and −116 + 69i along c. Its upper end is set by the negative ε₁, and just beyond it ε is −11 + 11i along c.", "Its free electrons move almost only along one direction. Such a metal often opens a gap by a Peierls distortion, which needs a larger cell or less symmetry than the relaxation allows.", "The remaining notes are on the crystal's structure and ground state.", "The ground state's bands, in r²SCAN, touch or overlap only slightly, and that functional can close a real gap."]}, "run_times": {"this_property": ["r²SCAN single point with independent-particle optics (20 atoms, 224 k-points, 112-point k-mesh for the optics, 281 bands, k·p interpolation between the k-points): 3.8 min on 4 vCPUs (AMD EPYC)."]}}